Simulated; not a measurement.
{"material": "amorphous As₂₂Si₁₆Se₆₂", "nominal_atomic_percent": {"As": 22.0, "Se": 62.0, "Si": 16.0}, "how_its_cells_were_made": "A learned potential (a NEP) cooled 6 melts of about 100 atoms (starting temperature 1200 K) at 0.7 K/ps, under 0.3 GPa, and another, PET-MAD, annealed them. VASP, in r²SCAN+rVV10 without spin, then relaxed each glass's atoms and volume at 0 K. The melts were cooled under a load, which was chosen to bring six trial glasses near their measured densities. So fast a quench leaves more disorder than a real glass has, and the composition may really crystallise or unmix.", "cell": "Number 2 of 6. One cell's values scatter about the glass's.", "atoms_in_the_cell": {"As": 22, "Se": 62, "Si": 16}, "structure": {"method": "A learned potential's quench, last relaxed in r²SCAN+rVV10 by our DFT code.", "cubic_cell_side_angstrom": 14.389, "positions_angstrom": {"As": [[12.71, 8.33, 5.88], [1.45, 9.93, 0.75], [4.35, 13.37, 7.29], [2.35, 11.84, 13.92], [8.86, 12.48, 6.75], [12.63, 4.9, 6.1], [13.4, 2.17, 4.43], [8.49, 9.97, 9.93], [6.07, 10.78, 5.02], [4.66, 2.68, 10.77], [4.97, 4.73, 14.01], [1.3, 8.24, 3.84], [11.86, 14.26, 10.81], [6.61, 1.75, 12.24], [7.19, 6.09, 2.16], [0.75, 8.47, 10.73], [6.59, 8.18, 7.92], [2.85, 13.07, 5.27], [12.88, 7.9, 0.25], [8.31, 4.28, 0.81], [10.75, 8.28, 13.34], [7.38, 0.82, 8.8]], "Se": [[7.22, 5.19, 13.23], [11.75, 6.52, 4.6], [3.87, 4.67, 11.89], [6.46, 9.55, 2.91], [9.13, 0.46, 7.19], [13.93, 13.99, 9.59], [3.92, 0.53, 0.64], [11.07, 12.54, 5.72], [1.51, 12.09, 1.76], [9.31, 9.25, 5.32], [1.7, 6.57, 9.53], [6.84, 3.05, 8.11], [3.04, 12.44, 9.08], [7.32, 12.83, 4.93], [12.59, 5.99, 9.74], [0.98, 6.42, 2.26], [5.65, 1.93, 4.73], [9.94, 11.0, 2.31], [12.28, 2.79, 0.97], [8.8, 7.85, 8.91], [7.34, 5.33, 4.46], [12.88, 9.85, 3.99], [4.67, 11.25, 14.15], [13.77, 9.98, 13.89], [1.29, 2.15, 2.1], [6.37, 10.39, 8.81], [5.51, 6.9, 9.69], [11.61, 2.41, 8.6], [9.24, 7.35, 1.99], [12.97, 3.26, 11.94], [3.46, 1.2, 7.76], [0.58, 7.49, 6.02], [8.49, 1.72, 10.75], [1.19, 11.49, 5.98], [9.01, 11.26, 13.11], [0.24, 4.12, 4.99], [0.1, 10.09, 9.0], [12.37, 12.67, 12.61], [13.9, 0.48, 6.14], [4.21, 4.68, 6.47], [10.47, 5.97, 12.8], [6.73, 2.54, 1.34], [0.36, 0.31, 13.44], [12.73, 13.84, 1.92], [11.51, 9.18, 11.2], [2.84, 1.2, 11.32], [3.68, 7.8, 3.96], [3.52, 9.04, 7.47], [7.79, 9.43, 12.19], [1.84, 3.38, 0.1], [4.21, 11.72, 3.81], [2.97, 9.29, 11.26], [10.43, 12.55, 9.79], [0.62, 3.17, 8.67], [9.54, 0.91, 3.14], [11.3, 3.2, 5.02], [6.88, 13.27, 1.49], [9.67, 0.57, 14.03], [4.05, 6.93, 0.17], [14.17, 6.35, 13.32], [4.02, 4.23, 2.7], [6.09, 13.79, 12.01]], "Si": [[13.92, 1.18, 1.0], [3.51, 7.93, 9.5], [10.81, 10.73, 4.4], [12.54, 5.49, 12.01], [8.14, 0.76, 1.33], [10.81, 11.33, 11.67], [8.67, 9.27, 3.1], [13.63, 1.38, 8.18], [11.05, 0.93, 1.44], [2.02, 10.73, 7.95], [2.4, 1.36, 13.51], [5.38, 13.41, 14.13], [5.03, 2.57, 6.82], [3.26, 6.35, 2.25], [5.35, 4.21, 4.54], [13.08, 3.76, 9.72]]}}, "density": {"method": "The volume that VASP's r²SCAN+rVV10 gave after the learned potential's quench.", "known_error": "It was about 4% under the measured density in 32 chalcogenide glasses and films.", "g_per_cm3": 3.9}, "thermal_conductivity": {"method": "Calculated by the harmonic theory of Allen and Feldman, in r²SCAN+rVV10 without spin, by our plane-wave PAW DFT code. That relaxed the cell's atoms again at its volume, to 0.003 eV/Å, and found its force constants by perturbation theory, at 300 eV and Γ. They were interpolated to 4×4×4 wavevectors, with the long-ranged forces of the Born charges. A mode's diffusivity sums its couplings to the others by the heat flux, and we gave that sum's delta function a Gaussian's standard deviation of 0.43 meV, which is four spacings of the lower half of the modes. The modes have Bose–Einstein statistics, and the structure is frozen at every temperature. Anharmonicity, the long free paths of sound waves, any electrons' heat and a film's interfaces are left out.", "known_error": "It usually reads low, and it failed its check on changes. For about 35 chalcogenide glasses and films at room temperature, it gave a median of about 0.75 of the measured value, and 0.6 to 1.15 for eight in ten. Most bulk selenides read about 0.7, as did Ge₂Sb₂Te₅, the best-measured film, while one laboratory's films and two Te-rich glasses mostly read high. It followed the changes among bulk Ge–Ga–Se glasses, but among like tellurides it did worse than assuming none. Other temperatures are unchecked, and many such glasses soften or crystallise below 600 K.", "cautions": ["Some of these results are doubtful; see the notes after them."], "at_300_k_w_per_m_k": 0.141, "along_x_y_and_z_at_300_k_w_per_m_k": [0.163, 0.139, 0.121], "by_temperature_w_per_m_k": {"100 K": 0.123, "150 K": 0.132, "200 K": 0.137, "250 K": 0.139, "300 K": 0.141, "400 K": 0.143, "500 K": 0.144, "600 K": 0.144}, "notes_on_the_results": {"cautions": ["In this cell, some interpolated modes away from Γ are imaginary, and are left out.", "It had an imaginary mode of 2.7 cm⁻¹ at Γ, and was pushed along that and relaxed again."]}}, "dielectric_response": {"method": "Perturbation theory in r²SCAN+rVV10 by our DFT code, on one shifted k-point, with the ions' part from the harmonic modes at Γ. One soft mode can dominate that part in a cell.", "known_error": "These weren't checked against measurements, and defect levels in a quenched cell's gap can inflate them. In 99 chalcogenide cells the electronic constant was a median 6% above that of a method in VASP, and the static one 9%.", "electronic_dielectric_constant": 5.92, "static_dielectric_constant": 8.08, "mean_born_charges_e": {"As": 1.38, "Se": -1.1, "Si": 2.35}}, "run_times": ["r²SCAN+rVV10 relaxation, perturbation theory with a field and Allen–Feldman sums in our DFT code (100 atoms): 1,937 s on 16 vCPUs (AMD EPYC)."]}